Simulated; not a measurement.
{"formula": "Cu4In3AlSe8", "space_group": "P1", "property": "Seebeck coefficient against doping and temperature", "of": {"carriers": "electrons"}, "method": {"name": "Boltzmann equation at a constant relaxation time, on HSE06's bands with spin–orbit coupling, as our own script fitted them to its levels and r²SCAN's", "program": "The DFT code and BoltzTraP2 26.3.1", "known_error": "In our tests on 16 doped crystals with gaps under 1 eV in r²SCAN, it missed 66 measured coefficients by 20 μV/K in the median, and nine in ten by under 70. Our checks add no k-points between the lines that a note describes, so a value can occasionally be off by several times what they show, above all where many bands cross near an edge, as in a supercell."}, "notes": ["Each mass is that of one parabolic band with as many electrons and the same conductivity or Seebeck coefficient.", "The values without an axis are for grains of all orientations side by side. In so low a symmetry the axes are the conductivity's principal ones, which are found anew at each doping and temperature.", "While one sign of carrier conducts, the coefficient depends on how the relaxation time changes with energy, and not on its length. The second set of values has scattering in proportion to the density of states, which in doped crystals missed measurements by more, nearly always falling short, and sometimes had the wrong sign.", "The highest power factor is sought among the dopings of 10¹⁷ to 10²¹ per cm³ that give the coefficient the carriers' own sign, and leave the Fermi level within 0.5 eV of the gap.", "Doping only moves the Fermi level in the static crystal's bands, which is crude at 10²¹ per cm³. Phonon drag and polarons are left out, and whether the crystal can be so doped or so heated isn't calculated.", "The remaining notes are on the crystal's structure and ground state.", "r²SCAN puts Cu's and Ag's filled d levels too high, so such a compound's gap is typically 0.6 to 1.1 eV too narrow, and can close."], "caution": "Some of these results are doubtful; see the notes after them.", "structure": {"cell": {"a": 5.749, "b": 7.049, "c": 10.761, "alpha": 90.12, "beta": 74.51, "gamma": 65.94}, "sites": [["Cu", "1a", 0, 0, 0], ["Cu", "1a", 0.1216, 0.1317, 0.6359], ["Cu", "1a", 0.4911, 0.5154, 0.5113], ["Cu", "1a", 0.6203, 0.6337, 0.1257], ["In", "1a", 0.2436, 0.2579, 0.2559], ["In", "1a", 0.3764, 0.3822, 0.8757], ["In", "1a", 0.8658, 0.8826, 0.3855], ["Al", "1a", 0.7485, 0.7571, 0.7556], ["Se", "1a", 0.0646, 0.8212, 0.5824], ["Se", "1a", 0.192, 0.929, 0.1792], ["Se", "1a", 0.3131, 0.0494, 0.815], ["Se", "1a", 0.4141, 0.2142, 0.461], ["Se", "1a", 0.5906, 0.3169, 0.0656], ["Se", "1a", 0.7085, 0.4501, 0.6821], ["Se", "1a", 0.7719, 0.5723, 0.317], ["Se", "1a", 0.912, 0.7076, 0.9435]], "relaxed_in": "r²SCAN", "starting_structure": "a calculated one from the Materials Project"}, "values": {"net_doping_per_cm3": [1e+18, 1e+19, 1e+20, 1e+21], "seebeck_coefficient_microvolt_per_K": {"300 K": [-216, -73, -22, null], "600 K": [-306, -134, -44, null], "900 K": [-364, -183, -66, null]}, "seebeck_coefficient_with_scattering_by_density_of_states_microvolt_per_K": {"300 K": [-168, -37, -2, null], "600 K": [-248, -80, -4, null], "900 K": [-298, -118, -10, null]}, "seebeck_coefficient_by_axis_microvolt_per_K": {"best conducting": {"300 K": [-215, -73, -22, null], "600 K": [-306, -134, -44, null], "900 K": [-364, -183, -66, null]}, "second": {"300 K": [-215, -73, -22, null], "600 K": [-306, -134, -44, null], "900 K": [-364, -183, -66, null]}, "third": {"300 K": [-217, -73, -22, null], "600 K": [-307, -134, -43, null], "900 K": [-364, -182, -65, null]}}, "conductivity_over_relaxation_time_1e18_per_ohm_m_s": {"300 K": [0.24, 2.0, 12, null], "600 K": [0.21, 1.9, 12, null], "900 K": [0.19, 1.8, 12, null]}, "conductivity_over_relaxation_time_by_axis_1e18_per_ohm_m_s": {"best conducting": {"300 K": [0.24, 2.1, 13, null], "600 K": [0.22, 2.0, 13, null], "900 K": [0.2, 1.8, 12, null]}, "second": {"300 K": [0.24, 2.1, 13, null], "600 K": [0.22, 2.0, 12, null], "900 K": [0.19, 1.8, 12, null]}, "third": {"300 K": [0.22, 2.0, 12, null], "600 K": [0.2, 1.8, 12, null], "900 K": [0.18, 1.7, 11, null]}}, "undoped_seebeck_coefficient_microvolt_per_K": {"600 K": -619, "900 K": -411}, "undoped_seebeck_coefficient_with_scattering_by_density_of_states_microvolt_per_K": {"600 K": -839, "900 K": -548}, "undoped_seebeck_coefficient_by_axis_microvolt_per_K": {"best conducting": {"600 K": -621, "900 K": -408}, "second": {"600 K": -640, "900 K": -432}, "third": {"600 K": -596, "900 K": -391}}, "undoped_conductivity_over_relaxation_time_1e18_per_ohm_m_s": {"600 K": 0.00022, "900 K": 0.011}, "undoped_conductivity_over_relaxation_time_by_axis_1e18_per_ohm_m_s": {"best conducting": {"600 K": 0.00023, "900 K": 0.012}, "second": {"600 K": 0.00023, "900 K": 0.011}, "third": {"600 K": 0.00022, "900 K": 0.011}}, "undoped_carriers_of_each_sign_per_cm3": {"600 K": 900000000000000.0, "900 K": 5.1e+16}, "fermi_level_above_the_conduction_band_bottom_eV": {"300 K": [0.01, 0.14, 0.49, null], "600 K": [-0.05, 0.11, 0.48, null], "900 K": [-0.13, 0.08, 0.46, null]}, "conductivity_mass_in_electron_masses": {"300 K": [0.12, 0.14, 0.23, null], "600 K": [0.13, 0.15, 0.23, null], "900 K": [0.15, 0.16, 0.24, null]}, "seebeck_mass_in_electron_masses": {"300 K": [0.11, 0.12, 0.16, null], "600 K": [0.12, 0.12, 0.16, null], "900 K": [0.12, 0.13, 0.16, null]}, "highest_power_factor_over_relaxation_time_1e10_W_per_m_K2_s": {"300 K": 1.3, "600 K": 3.4, "900 K": 6.2}, "doping_at_that_power_factor_per_cm3": {"300 K": 3e+18, "600 K": 1e+19, "900 K": 2e+19}, "seebeck_coefficient_at_that_power_factor_microvolt_per_K": {"300 K": -138, "600 K": -136, "900 K": -133}, "gap_of_these_bands_eV": 1.01}, "ground_state": {"method": "r²SCAN", "program": "dft", "energy_above_hull_meV_per_atom": 3, "magnetic_order": "none"}, "notes_on_the_results": {"notes": ["The bands are r²SCAN's, corrected by a fit to HSE06's own levels at 37 k-points. Near the edges the fit misses a point that is left out of it by about 7 meV, on average.", "The bands have a gap of 1.01 eV, against a gap of 0.29 eV in r²SCAN with spin–orbit coupling.", "Within 0.3 eV of their bottom, the conduction bands have minima at Γ (one valley).", "The sums count the calculated bands' states within 1.2 eV of the band edges, with BoltzTraP2's limit on the Fermi function's argument (fd._FD_XMAX) set to 60. For the second set, our script finds the mean squared velocity at each energy in bins of 0.005 meV, on up to eight randomly shifted k-meshes.", "BoltzTraP2 interpolated the bands from 2,164 k-points that symmetry leaves distinct, and misses further points near the edges by about 1 meV. The crystal's lattice planes lie up to 10.3 Å apart, so each k-point near a band edge was put on a line of 16 across the zone, at right angles to those planes. As a check, the sums were repeated with lines of half as many, and with a Fourier series that is smoother from one line to the next, each time with other random shifts. That changes the given tables of Seebeck coefficients and conductivities by 2% or less, with a coefficient's size taken as at least 86 μV/K and at most 500.", "The undoped values hang on the gap, and the coefficient above all on the assumption that electrons and holes have the same relaxation time. At 600 and 900 K they hold only for a perfect crystal, since a real one's defects can outnumber so few carriers. At 300 K so few carriers cross the gap that they aren't given.", "A null Seebeck coefficient at one doping is where the Fermi level would lie over 0.5 eV beyond the gap, which wasn't calculated."]}, "run_times": {"this_property": ["r²SCAN+SOC single point with band energies, 11 runs (16 atoms, 60 k-points): from 49 s (bands at 32 k-points) to 3.2 min (bands at 60 k-points) on 16 vCPUs, summing to 21 min.", "Gaussian-process model of a hybrid's correction to the bands, 3 runs: 3 to 4 s each on 4 vCPUs (AMD EPYC), summing to 10 s.", "HSE06+SOC single point with band energies, 5 runs (16 atoms, 12 k-points, bands at 6 k-points, light settings): 98 s to 5.2 min each on 32 vCPUs, summing to 17 min.", "r²SCAN+SOC single point with band energies, 28 runs (16 atoms, 60 k-points): from 95 s (bands at 64 k-points) to 7.1 min (bands at 65 k-points) on 16 vCPUs (Intel Xeon), summing to 1.8 h.", "BoltzTraP2, band interpolation and Boltzmann transport, 2 runs (16 atoms, 16 bands): 80 s (1,148 irreducible k-points) and 3.0 min (2,164 irreducible k-points) on 16 vCPUs (Intel Xeon).", "BoltzTraP2, band interpolation and Boltzmann transport (16 atoms, 16 bands, 2,164 irreducible k-points): 2.3 min on 4 vCPUs (Intel Xeon).", "BoltzTraP2, band interpolation and search for valleys (16 atoms, 16 bands, 370 irreducible k-points): 27 s on 4 vCPUs (Intel Xeon).", "Together these used 45 vCPU-hours."]}}